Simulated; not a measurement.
{"formula": "BaSiN2", "space_group": "Cmce", "property": "large polarons", "method": {"name": "r²SCAN, by Fröhlich's model and Feynman's solution of it, from the band masses, the Born charges and the vibrations at Γ", "program": "dft", "known_error": "In our tests on six simple semiconductors and halides, the electrons' coupling lay within 20% of the value that follows from measurements in five (listed by Devreese, arXiv:cond-mat/0004497) and was half of it in CuCl (whose measured phonon we took from memory), and holes, edges of d or f bands and compounds of Pb, Bi or Po weren't tested."}, "notes": ["Masses are in electron masses, at the polar phonons' energy from each band edge, and α is the Fröhlich coupling. The model leaves out short-range forces, which can trap a carrier whatever its α.", "Here k is in the reciprocal vectors of the cell that is given.", "The remaining notes are on the crystal's structure and ground state.", "The gap in r²SCAN is typically 20 to 30% too narrow, by our tests."], "structure": {"cell": {"a": 5.612, "b": 11.444, "c": 7.595}, "sites": [["Ba", "8f", 0, 0.1638, 0.0638], ["Si", "8f", 0, 0.0487, 0.6402], ["N", "8e", 0.25, 0.4044, 0.25], ["N", "8f", 0, 0.1012, 0.4201]], "relaxed_in": "r²SCAN", "starting_structure": "a measured one from the Crystallography Open Database"}, "values": {"electron_frohlich_coupling": 2.24, "electron_polaron_binding_meV": 119, "electron_polaron_mass_m_e": 1.4, "hole_frohlich_coupling": 2.39, "hole_polaron_binding_meV": 125, "hole_polaron_mass_m_e": 1.5, "mean_longitudinal_polar_phonon_meV": 52}, "ground_state": {"method": "r²SCAN", "program": "dft", "energy_above_hull_meV_per_atom": 0, "magnetic_order": "none"}, "notes_on_the_results": {"notes": ["ε∞ is 4.90 and ε₀ is 15.2, and 1/ε∞ − 1/ε₀, as a mean over directions, is 0.138. The longitudinal polar modes that screen most lie between 26 and 130 meV. One mean stands for them only roughly.", "Electrons, at a point near k = (0.2, 0.5, 0): the conductivity mass is 0.87, and α uses ⟨√m⟩² = 0.89. Summed over the polar modes, α is 2.24, and with a mean phonon of 51 meV the length √(ħ/2mω) is 9.1 Å. The polaron is bound by 119 meV, and its mass is 1.4.", "Holes, at the zone-boundary point k = (0, 1, 0): the conductivity mass is 0.84, and α uses ⟨√m⟩² = 0.99. Summed over the polar modes, α is 2.39, and with a mean phonon of 51 meV the length √(ħ/2mω) is 8.7 Å. The polaron is bound by 125 meV, and its mass is 1.5. With the band's anisotropy, the coupling is taken to add to the polaron's mass as α = 2.87 would in a round band. By direction and band, the masses run from about 0.56 to 4.4 or more, so one mass stands for them only roughly. Another valley, 0.12 eV further from the gap, is left out."]}, "run_times": {"this_property": ["r²SCAN DFPT Γ-point phonons, permittivity and Born charges with their ground state (16 atoms, 45 k-points, 96-point k-mesh for the field's response in a reduced basis): 1.8 min on 16 vCPUs (AMD EPYC).", "r²SCAN single point with band energies, 2 runs (16 atoms, 45 k-points): 3 s (bands at 56 k-points) and 9 s (bands at 196 k-points) on 16 vCPUs (AMD EPYC).", "r²SCAN single point with band energies, 3 runs (16 atoms, 45 k-points): from 11 s (bands at 12 k-points) to 12 s (bands at 13 k-points) on 4 vCPUs (AMD EPYC), summing to 34 s.", "Together these used 35 vCPU-minutes."]}}